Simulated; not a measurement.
{"formula": "SrTe2O5", "space_group": "P2_1/c", "property": "refractive index and optical absorption", "method": {"name": "r²SCAN by independent particles, moved to HSE06's gap, without excitons, local fields, phonons or spin–orbit coupling", "program": "dft", "known_error": "In our tests on 54 crystals with direct gaps over 1.2 eV, it missed the refractive index measured below the gap by 3% on average, while Abbe numbers were about a quarter too high, and absorption near the edge was often only half the measured."}, "notes": ["Local fields, which are strong in a molecule or a molecular ion, would lower the index most along its bonds, and can halve the birefringence. If p, d or f levels of Te form a band edge, spin–orbit coupling mixes them, which can brighten a weak or forbidden transition, though not one that parity forbids, and can shrink the spread between polarisations.", "The remaining notes are on the crystal's structure and ground state.", "The gap in r²SCAN is typically 20 to 30% too narrow, by our tests."], "values": {"refractive_index_at_long_wavelengths": 1.86, "electronic_permittivity": 3.46, "refractive_index_at_589_nm": 1.9, "refractive_index_at_589_nm_by_polarisation": {"along b": 1.85, "at 39° from a": 1.88, "at 14° from c": 1.98}, "birefringence_at_long_wavelengths": 0.112, "birefringence_at_589_nm": 0.125, "abbe_number": 28, "onset_of_direct_absorption_at_1_per_μm_eV": 5.08, "onset_above_band_gap_eV": 0.19, "onset_of_direct_absorption_at_10_per_μm_eV": 5.18, "direct_absorption_at_589_nm_per_μm": 0, "efficiency_of_an_ideal_solar_cell_0.5_μm_thick_by_direct_absorption_percent": 0.0}, "structure": {"cell": {"a": 9.54, "b": 6.009, "c": 11.636, "beta": 115.49}, "sites": [["Sr", "4e", 0.015, 0.2118, 0.1394], ["Te", "4e", 0.267, 0.6808, 0.215], ["Te", "4e", 0.3504, 0.1328, 0.4892], ["O", "4e", 0.1133, 0.6477, 0.5943], ["O", "4e", 0.1607, 0.5187, 0.2883], ["O", "4e", 0.2051, 0.5145, 0.848], ["O", "4e", 0.2281, 0.0655, 0.5939], ["O", "4e", 0.4791, 0.6097, 0.0838]], "relaxed_in": "r²SCAN", "starting_structure": "a guess, made by putting other elements into another crystal's structure, and relaxing or resizing it with learned potentials"}, "ground_state": {"method": "r²SCAN", "program": "dft", "energy_above_hull_meV_per_atom": 0, "magnetic_order": "none"}, "notes_on_the_results": {"notes": ["Every transition is moved up by 0.85 eV, which makes the least direct gap 4.89 eV, as in HSE06. That is also its band gap.", "The transition across r²SCAN's least direct gap, at Γ, is weak: its Kane energy 2|p|²/m is 0.04 eV, as a mean over polarisations. The first transition at that point whose mean Kane energy is 1 eV or more lies 0.32 eV higher.", "Some polarisation reaches 1 per μm at 5.07 eV, and at 5.26 eV all of them do, a spread of 0.20 eV. The first polarisation lies at 51° from a and the last at 15° from c, 80° apart.", "Up to 12 eV, the mean ε₂, smoothed by 0.1 eV, has peaks of 4.2 at 6.3 eV and 3.1 at 9.8 eV.", "The onsets share the error of HSE06's gap. In our tests on crystals other than halides to which it gave 4 to 6 eV, HSE06 missed 14 measured band gaps by 0.4 eV on average, nearly always too narrow, and 28 edges of absorption by as much, either way."]}, "run_times": {"this_property": ["HSE06 single point with band energies (32 atoms, 12 k-points, bands at 6 k-points): 37 s on 16 vCPUs (AMD EPYC).", "r²SCAN single point with independent-particle optics (32 atoms, 36 k-points, 18-point k-mesh for the optics, 282 bands, k·p interpolation between the k-points): 55 s on 16 vCPUs (AMD EPYC).", "r²SCAN single point with independent-particle optics (32 atoms, 36 k-points, 1 k-point for the optics, 83 empty bands): 28 s on 16 vCPUs (AMD EPYC).", "Together these used 32 vCPU-minutes."]}}